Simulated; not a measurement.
{"formula": "Pd6Ag5Au", "space_group": "Cmmm", "property": "orbital make-up of the electronic states", "method": {"name": "r²SCAN, with Löwdin's projections of the states", "program": "our DFT code", "known_error": "In our tests on 61 crystals, our DFT code and VASP agreed within 0.05 eV on a centre and 1 point on a share nine times in ten, but another choice of orbitals often changes a share by 10 to 60% of itself, and typically moves a centre by 0.1 eV, or by 0.3 for an early metal's d and 0.7 for a metal's p."}, "notes": ["Our DFT code projects the states on free atoms' orbitals, made orthogonal by Löwdin's method, and our own script averages over energy, so counts and shares are approximate.", "A shell's centre is the mean energy of the middle 80% of its filled states, over all its element's atoms, and its marks are the means around their 10% and 90% points. Its count includes its share of the bonds, so a formally empty shell has one too.", "Energies are from the Fermi level, and states are counted down to −12 eV. A shell may have gaps between its marks, so its centre is a mean and needn't be a level. Weight in a distant band can pull a mark far out, and the centre too.", "Densities of states are of both spins, and are converged to about 5%, except beside narrow peaks and in dips. Those at the Fermi level are averaged over about 0.1 eV, so beside a steep edge they take in its tail.", "The rest of the states lies in shells that aren't named, such as most elements' outer s, or in no orbital, as between the atoms. Most metals' empty p shells aren't projected on, so their neighbours' counts and shares take in part of that weight.", "These states are calculated without spin–orbit coupling, which would split Au 5d."], "caution": "The crystal's structure or ground state is in some doubt; see the notes after the results.", "values": {"filled_shells": {"Pd 4d": {"electrons_per_atom": 9.5, "centre_eV": -1.99, "lower_mark_eV": -4.4, "upper_mark_eV": -0.6}, "Ag 4d": {"electrons_per_atom": 9.8, "centre_eV": -4.29, "lower_mark_eV": -5.5, "upper_mark_eV": -2.2}, "Au 5d": {"electrons_per_atom": 9.7, "centre_eV": -4.04, "lower_mark_eV": -5.5, "upper_mark_eV": -1.5}}, "states_at_the_fermi_level_per_eV_per_atom": 0.39, "mean_states_per_eV_per_atom_in_ranges_from_the_fermi_level": {"−1.5 to 0 eV": 1.56, "−0.3 to 0 eV": 0.47, "0 to 0.3 eV": 0.36, "0 to 1.5 eV": 0.28}, "shares_at_the_fermi_level_percent": {"Pd 4d": 61, "Ag 4d": 6, "Au 5d": 2, "the rest": 30}, "states_at_the_fermi_level_per_eV_per_atom_of_its_element": {"Pd 4d": 0.48, "Ag 4d": 0.059, "Au 5d": 0.11}}, "structure": {"cell": {"a": 3.992, "b": 11.963, "c": 8.053}, "sites": [["Pd", "4k", 0, 0, 0.25], ["Pd", "8n", 0, 0.3336, 0.2498], ["Ag", "2b", 0.5, 0, 0], ["Ag", "4i", 0, 0.1669, 0], ["Ag", "4j", 0, 0.167, 0.5], ["Au", "2c", 0.5, 0, 0.5]], "relaxed_in": "r²SCAN", "starting_structure": "a calculated one from the Alexandria database"}, "ground_state": {"method": "r²SCAN", "program": "our DFT code", "energy_above_hull_meV_per_atom": 15, "magnetic_order": "none"}, "notes_on_the_results": {"notes": ["Within 1.5 eV of the Fermi level the density of states, per eV and atom and averaged over about 0.1 eV, is highest (2.17) at −0.70 eV. Within 1.5 eV of the Fermi level it is lowest (0.21) at the upper end of that range.", "The remaining notes are on the crystal's structure and ground state.", "Another structure of this formula, one from OQMD in space group C2/m, lies 13 meV per atom below the crystal."]}, "run_times": {"this_property": ["Our DFT code, r²SCAN single point with density of states (12 atoms, 405 k-points, 2,312-point k-mesh for the density of states): 88 s on 16 vCPUs (Intel Xeon)."]}}